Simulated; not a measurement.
{"series": "cyclo[C(CH3)(SiCl3)CHCHCHCH]*, on the clean faces of conductors", "what_changes": "the face", "about": "These values are gathered from the members' own records, and the series may have further members that aren't given here. A pair of members is compared in the methods that have both. The methods disagree on it if two put it in opposite orders, each by more than any stated margin, and it's otherwise too close to tell if one is within that margin. Signs are counted likewise. A percentage is null where the mean size is within the margin. Agreement between methods doesn't show that they're right.", "quantities": [{"quantity": "the energy of cyclo[C(CH3)(SiCl3)CHCHCHCH](g) → cyclo[C(CH3)(SiCl3)CHCHCHCH]*, in eV", "methods_and_checks": ["Plane-wave PAW DFT. rev-vdW-DF2 made the structures and vibrations, from starts that learned potentials proposed, and r²SCAN+rVV10, optB88-vdW and RPBE are single points on those structures. optB88-vdW is close kin to rev-vdW-DF2, so their agreement shows little, and RPBE has no dispersion, so it binds large fragments too weakly. A star marks what is adsorbed. Each fragment is alone in its cell on a clean face, where a film that grows is crowded and rough. Energies are electronic, with no zero-point energy unless they say so. Against 9 binding energies of H, O and small molecules on Ru, Rh and Ir, derived from measurements, the mean absolute error was 0.33 eV (29% of the mean size) in rev-vdW-DF2, 0.49 (43%) in r²SCAN+rVV10, 0.33 (29%) in optB88-vdW and 0.29 (25%) in RPBE. In rev-vdW-DF2, all of them were too strong. RPBE's error is mostly that of NH₃ and two alkanes, which it binds too weakly or not at all. In rev-vdW-DF2, 7 differences between them of over 0.2 eV (0.61 on average) were 25% off, and 100% had the right sign. So rev-vdW-DF2 missed our pass mark (0.2 eV and 25%, with differences under 50% off and 85% right in sign). Trends between faces are barely tested. No measured case had a halogen, a precursor or a large ligand, or was on Mo or a compound."], "members": [{"member": "HfSi(210)", "rev-vdW-DF2": -1.22, "r²SCAN+rVV10": -1.27, "optB88-vdW": -1.21, "RPBE": 0.38}, {"member": "PtSi(011)", "rev-vdW-DF2": -1.82, "r²SCAN+rVV10": -2.21, "optB88-vdW": -1.82, "RPBE": -0.37}, {"member": "ScSi(010)", "note": "In DFT 2 of its 4 starts didn't stay whole, and the lowest of those became cyclo[C(CH3)CH(SiCl2)CHCHCH]* + Cl*, so this minimum may be a high and short-lived one, whose energy is no guide to how strongly the face binds it.", "rev-vdW-DF2": -1.48, "r²SCAN+rVV10": -1.53, "optB88-vdW": -1.62, "RPBE": 0.17}, {"member": "ZrSi₂(021)", "rev-vdW-DF2": -1.12, "r²SCAN+rVV10": -1.25, "optB88-vdW": -1.17, "RPBE": 0.37}], "agreement": {"margin": 0.05, "all methods but RPBE": {"on_each_member's_sign": {"agree": 4, "disagree": 0}, "on_each_pair's_order": {"agree": 5, "disagree": 0, "too_close_to_tell": 1}}, "all methods": {"on_each_member's_sign": {"agree": 1, "disagree": 3}, "on_each_pair's_order": {"agree": 5, "disagree": 0, "too_close_to_tell": 1}}, "r²SCAN+rVV10 against rev-vdW-DF2": {"on_each_member's_sign": {"agree": 4, "disagree": 0}, "on_each_pair's_order": {"agree": 5, "disagree": 0, "too_close_to_tell": 1}, "mean_difference": -0.155, "mean_absolute_difference_as_percent_of_the_mean_size": 11.0, "mean_absolute_difference_in_changes_between_members_as_percent_of_their_mean_size": 46.6}, "optB88-vdW against rev-vdW-DF2": {"on_each_member's_sign": {"agree": 4, "disagree": 0}, "on_each_pair's_order": {"agree": 5, "disagree": 0, "too_close_to_tell": 1}, "mean_difference": -0.045, "mean_absolute_difference_as_percent_of_the_mean_size": 3.5, "mean_absolute_difference_in_changes_between_members_as_percent_of_their_mean_size": 21.2}, "RPBE against rev-vdW-DF2": {"on_each_member's_sign": {"agree": 1, "disagree": 3}, "on_each_pair's_order": {"agree": 5, "disagree": 0, "too_close_to_tell": 1}, "mean_difference": 1.55, "mean_absolute_difference_as_percent_of_the_mean_size": 109.8, "mean_absolute_difference_in_changes_between_members_as_percent_of_their_mean_size": 30.1}}}]}